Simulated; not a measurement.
{"formula": "K4Ce3PuS8", "space_group": "R-3m", "property": "magnetic ordering temperature, exchange couplings and magnons", "method": {"name": "r²SCAN+rVV10 fit to collinear orders' energies, with a classical Monte Carlo", "program": "The DFT code and UppASD 6.0.2", "known_error": "Our tests had too few crystals with such spins to give its error."}, "notes": ["These values belong to the calculated collinear order, which may well not be the real one, and another order would have others.", "The couplings are from the energies of collinear orders, with the relaxed crystal held. 19 runs were made, in cells of up to 32 atoms, of which 2 are left out, for moments that changed their sizes or directions. The k-meshes have 24 to 50 points. The order's distortion, which is averaged out of the structure, is left out of these runs too. It lowers the calculated order, so the model can understate that order's stability and its ordering temperature.", "The Curie–Weiss temperature is much rougher than an ordering temperature, and can have the wrong sign where couplings compete.", "The remaining notes are on the crystal's structure and ground state.", "r²SCAN leaves the 4f electron of trivalent Ce at the Fermi level, which can make an insulator a metal. A partly filled 4f shell has several states in r²SCAN, and a calculation can end in one that is up to 0.1 eV per atom above the lowest.", "A partly filled 5f shell has several states in r²SCAN, and a calculation can end in one that is up to 0.1 eV per atom above the lowest, with another gap and another ranking of the magnetic orders.", "r²SCAN puts the filled 5f levels of plutonium too high and the empty ones too low, so the real gap may be much wider than r²SCAN's.", "The ground state's two gaps alone don't show whether spin–orbit coupling has inverted the bands.", "r²SCAN+rVV10 can choose the wrong magnetic order, or give one to a crystal that really has none."], "caution": "Some of these results are doubtful; see the notes after them.", "structure": {"cell": {"a": 8.391, "c": 21.728}, "sites": [["K", "3a", 0, 0, 0], ["K", "9e", 0.5, 0, 0], ["Ce", "9d", 0.5, 0, 0.5], ["Pu", "3b", 0, 0, 0.5], ["S", "6c", 0, 0, 0.2371], ["S", "18h", 0.164, 0.836, 0.5694]], "relaxed_in": "r²SCAN+rVV10", "starting_structure": "a calculated one from the Alexandria database"}, "values": {"curie_temperature_K": null}, "ground_state": {"method": "r²SCAN+rVV10", "program": "dft", "energy_above_hull_meV_per_atom": 0, "magnetic_order": "ferrimagnetic"}, "notes_on_the_results": {"notes": ["The fit is too poor for any of the figures below to be given as a value. Such a misfit comes from couplings of more than two spins, from orbitals that are filled differently in different orders, or from longer couplings than could be fitted.", "They are fitted to E = −Σ J e·e over pairs of unit vectors, so a positive J favours parallel spins. There are 7 couplings, out to 8.4 Å, which take in those of longer bonds. Of the couplings, 5 are too small to tell from none, and taken as none. The fit has no separate term for 2 bonds within that reach, the shortest at 8.39 Å, so their couplings are either missing or taken in by others. The fit misses the energies by 13 meV per spin, where those energies span 62 meV per spin. The spins are Ce 1.0 and Pu 5.0 μB, by the orders' net moments. Spin–orbit coupling is left out, and the functional describes the f moments of Ce and Pu badly, so what follows may be far from the truth.", "The chief couplings in meV, each with the first atom's number of such neighbours and how their spins lie: Ce–Pu +8.5 (2 at 7.27 Å, 33% opposed); Ce–Ce −11.3 (4 at 7.64 Å, 67% opposed).", "All of one atom's couplings add up to: Ce +20.7, Pu +17.0 meV. In such a sum each counts as positive where it favours this order. In the model, parallel spins lie 14 meV per spin above this order, with the structure held.", "Cooled in UppASD, the model ends in another collinear order, 20 meV per spin below this order. That gain is 66.7% of the cooled state's energy. In that state the Ce–Pu pairs at 7.27 Å that are opposed in this order have a mean cosine of +1.00, and the Ce–Ce pairs at 7.64 Å that are parallel in this order have a mean cosine of −1.00. The gain is under twice what the fit misses its own energies by, so it doesn't show which state is really lower.", "In a classical Monte Carlo (UppASD) the cooled state orders at 180 K, against 230 K in mean field. That state isn't the collinear order that was calculated. The Curie–Weiss temperature is +52 K for these classical spins. In a ferrimagnet the Curie–Weiss temperature describes only the susceptibility far above the transition, and says little about the transition itself.", "With the same couplings, quantum spins that all had one S would have mean-field and Curie–Weiss temperatures (S + 1)/S times as large as these classical ones. But the model's moments differ in size, and if the real spins do too, no such factor holds.", "The remaining notes are on the crystal's structure and ground state.", "The ground state's moments on plutonium are the spins alone, without the orbital moments that spin–orbit coupling brings. The real moments on plutonium, and their order, may be quite different, or they may vanish.", "A distortion to a lower symmetry strains the crystal by up to 0.2%, which is averaged out in the structure that is given."]}, "run_times": {"this_property": ["r²SCAN+rVV10 single point, 17 runs (spin-polarised): from 68 s (16 atoms, 50 k-points) to 26 min (32 atoms, 24 k-points) on 16 vCPUs, summing to 3.0 h.", "r²SCAN+rVV10 single point, 2 runs (16 atoms, 50 k-points, spin-polarised): 4.8 to 5.0 min each on 4 vCPUs (Intel Xeon).", "UppASD, classical Heisenberg Monte Carlo temperature scan with the model's ground state (4 spins and 12 couplings per cell, supercells of some thousands of spins): 20 s on 16 vCPUs (AMD EPYC).", "Together these used 48 vCPU-hours."]}}